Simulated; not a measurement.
{"formula": "ZrPt", "space_group": "Cmcm", "property": "optical response and colour of a metal", "method": {"name": "r²SCAN", "program": "dft", "known_error": "In our tests on 21 metals, its reflectance near 633 nm missed the measured one by 4 percentage points in the median, but by 19 to 28 in copper, TiN and AuAl₂, and in an earlier test by 38 in VN."}, "notes": ["The spectrum is that of independent particles, without local fields or spin–orbit coupling. The free electrons' damping isn't calculated, but taken as 0.1 eV. The transitions between bands are smeared by 0.1 eV, and their lifetimes, which would smooth peaks and dips, are left out.", "A reflectance is a flat surface's at normal incidence, and the colour is that of its mirror reflection in daylight. They and ε are means over polarisations. The film is free-standing and has that mean ε, and the sunlight is AM1.5G. The sphere is far smaller than the wavelength, and a value for a range is a mean over photon energy.", "The lowest plasmon is taken as the first energy at which ε₁ rises through zero with an ε₂ under 2, or under 5 if that zero is sharp. The strongest peak of energy loss can lie far higher. Over 8 eV ε₁ often grazes zero, so the plasmon can be many eV wide, and another zero could have counted. Its energy hasn't been tested against measurement."], "values": {"unscreened_plasma_energy_of_free_electrons_eV": 3.99, "least_unscreened_plasma_energy_over_polarisations_eV": 3.38, "polarisation_of_plasmon_and_onset": "along a", "lowest_plasmon_eV": 13.75, "interband_onset_eV": null, "reflectance_percent": {"450 nm": 47, "550 nm": 49, "633 nm": 53, "650 nm": 54}, "permittivity_at_633_nm": {"ε1": -1.6, "ε2": 17}, "interband_ε2": {"0.5 eV": 55, "0.75 eV": 54, "1 eV": 43, "1.25 eV": 30, "1.5 eV": 24, "2 eV": 16, "3 eV": 12, "5 eV": 11}, "plasmonic_quality_−ε1/ε2_at_633_nm": 0.09, "colour_CIELAB": {"L*": 75, "a*": 2, "b*": 2, "C*": 3}, "sunlight_absorbed_by_an_opaque_piece_percent": 43, "daylight_through_a_10_nm_film_percent": 28, "width_of_hyperbolic_range_eV": 0.0, "absorption_of_a_small_sphere_in_water_um2_per_um3": {"400 to 700 nm": 15, "700 to 1350 nm": 5.3}, "mean_interband_ε2_from_800_to_2500_nm": 41}, "structure": {"cell": {"a": 3.442, "b": 10.397, "c": 4.279}, "sites": [["Zr", "4c", 0, 0.1411, 0.25], ["Pt", "4c", 0, 0.4077, 0.25]], "relaxed_in": "r²SCAN", "starting_structure": "a guess, made by putting other elements into a known structure and scaling its cell"}, "ground_state": {"method": "r²SCAN", "program": "dft", "energy_above_hull_meV_per_atom": 0, "magnetic_order": "none"}, "notes_on_the_results": {"notes": ["The free electrons' plasma energy is 3.99 eV (4.8 along a, 3.4 along b and 3.6 along c). The plasmon is given for light polarised along a, where the crystal conducts best. That polarisation's ε₁ first rises through zero at 3.20 eV, but with an ε₂ of 9.9 that is too damped to count as a plasmon. The lowest zero that is sharp, or has little loss, is the plasmon at 13.75 eV.", "Up to 8 eV, the mean ε₂ of the transitions between bands has a local peak of 15 at 4.2 eV. For light polarised along a, the ε₂ of the transitions between bands is already over 1 at 0.3 eV, the lowest energy that is looked at, so no onset is given. A clear window, in which it stays under 1 just above the plasmon, is looked for only where the plasmon lies under 5 eV.", "At 633 nm, by axis, ε is −7.5 + 20i along a, 1.1 + 16i along b and 1.6 + 16i along c. Depending on the polarisation, it reflects 62% along a, 49% along b and 48% along c, a contrast of 14 points.", "The absorption of a small sphere of it in water has no strong, clear peak between 0.5 and 5 eV, but rises to 47 μm² per μm³ by 5 eV. The sphere's plasmon needs ε₁ near −3.5 and a small ε₂.", "From 1.59 eV to 3.20 eV, ε₁ is negative for one polarisation and positive for another, and that is the widest of several such stretches. But to count as hyperbolic it has to be larger in size than ε₂ in both, and no such range is 0.05 eV wide. Within that stretch it comes nearest at 2.10 eV, where ε is −6.3 + 17i along a, 1.9 + 15i along b and 5.3 + 14i along c.", "The remaining notes are on the crystal's structure and ground state.", "The crystal's relaxation began in space group P2_1/m with 4 atoms in the primitive cell, and ended within 0.03 Å of the higher symmetry of space group Cmcm."]}, "run_times": {"this_property": ["r²SCAN single point with independent-particle optics (4 atoms, 756 k-points, 378-point k-mesh for the optics, 75 bands, k·p interpolation between the k-points): 76 s on 4 vCPUs (Intel Xeon)."]}}